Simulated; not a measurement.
{"formula": "Ba3Pd2Sb3", "space_group": "Cmcm", "property": "orbital make-up of the electronic states", "method": {"name": "r²SCAN+rVV10, with Löwdin's projections of the states", "program": "our DFT code", "known_error": "In our tests on 61 crystals, our DFT code and VASP agreed within 0.05 eV on a centre and 1 point on a share nine times in ten, but another choice of orbitals often changes a share by 10 to 60% of itself, and typically moves a centre by 0.1 eV, or by 0.3 for an early metal's d and 0.7 for a metal's p."}, "notes": ["Our DFT code projects the states on free atoms' orbitals, made orthogonal by Löwdin's method, and our own script averages over energy, so counts and shares are approximate.", "A shell's centre is the mean energy of the middle 80% of its filled states, over all its element's atoms, and its marks are the means around their 10% and 90% points. Its count includes its share of the bonds, so a formally empty shell has one too.", "Energies are from the Fermi level, and states are counted down to −12 eV, or −17 for Ba 5p, Sb 5s and Sb 5p. A shell may have gaps between its marks, so its centre is a mean and needn't be a level. Weight in a distant band can pull a mark far out, and the centre too.", "Densities of states are of both spins, and are converged to about 5%, except beside narrow peaks and in dips. Those at the Fermi level are averaged over about 0.1 eV, so beside a steep edge they take in its tail.", "The rest of the states lies in shells that aren't named, such as most elements' outer s, or in no orbital, as between the atoms. Most metals' empty p shells aren't projected on, so their neighbours' counts and shares take in part of that weight.", "The empty d shell of Ba is projected on for the shares, and not for the counts.", "The d shell of Ba is wide enough to take in part of the neighbours' states, so its weight at the Fermi level can be too high.", "These states are calculated without spin–orbit coupling, which would split Ba 5p and Sb 5p."], "structure": {"cell": {"a": 4.579, "b": 12.463, "c": 17.661}, "sites": [["Ba", "4c", 0, 0.062, 0.25], ["Ba", "8f", 0, 0.3551, 0.0942], ["Pd", "8f", 0, 0.3545, 0.6248], ["Sb", "4c", 0, 0.7735, 0.25], ["Sb", "8f", 0, 0.0826, 0.0567]], "relaxed_in": "r²SCAN+rVV10", "starting_structure": "a calculated one from the Alexandria database"}, "values": {"filled_shells": {"Ba 5p": {"electrons_per_atom": 6.0, "centre_eV": -13.48, "lower_mark_eV": -13.7, "upper_mark_eV": -13.0}, "Pd 4d": {"electrons_per_atom": 9.5, "centre_eV": -2.52, "lower_mark_eV": -3.5, "upper_mark_eV": -1.3}, "Sb 5s": {"electrons_per_atom": 1.7, "centre_eV": -8.94, "lower_mark_eV": -10.3, "upper_mark_eV": -5.9}, "Sb 5p": {"electrons_per_atom": 4.2, "centre_eV": -2.08, "lower_mark_eV": -4.5, "upper_mark_eV": -0.4}}, "states_at_the_fermi_level_per_eV_per_atom": 0.22, "mean_states_per_eV_per_atom_in_ranges_from_the_fermi_level": {"−1.5 to 0 eV": 0.79, "−0.3 to 0 eV": 0.5, "0 to 0.3 eV": 0.16, "0 to 1.5 eV": 0.33}, "shares_at_the_fermi_level_percent": {"Sb 5p": 50, "Pd 4d": 22, "Ba 5d": 21, "Sb 5s": 1, "the rest": 5}, "states_at_the_fermi_level_per_eV_per_atom_of_its_element": {"Ba 5d": 0.13, "Pd 4d": 0.2, "Sb 5s": 0.009, "Sb 5p": 0.3}}, "ground_state": {"method": "r²SCAN+rVV10", "program": "our DFT code", "energy_above_hull_meV_per_atom": 20, "magnetic_order": "none"}, "notes_on_the_results": {"notes": ["Within 1.5 eV of the Fermi level the density of states, per eV and atom and averaged over about 0.1 eV, is highest (1.03) at −1.30 eV. It stays above half of that from −1.48 to −0.18 eV. Within 1.5 eV of the Fermi level it is lowest (0.098) at +0.45 eV."]}, "run_times": {"this_property": ["Our DFT code, r²SCAN+rVV10 single point with density of states, 2 runs (16 atoms, 192 k-points, 900-point k-mesh for the density of states): 1.8 to 2.1 min each on 16 vCPUs (AMD EPYC).", "Of these, the runs added for the analysis of the shells (methods run: r²SCAN+rVV10) used 34 vCPU-minutes.", "Of these, the runs added for the analysis of the Fermi level (methods run: r²SCAN+rVV10) used 29 vCPU-minutes.", "A calculation may also rest on runs that weren't added for it."]}}